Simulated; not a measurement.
{"material": "amorphous SiO₂/largely crystalline HfO₂ with an oxide layer of 75% Th and 25% Al", "family": "dipole layers between amorphous silica and largely crystalline hafnia", "design": {"dopant": "Th", "codopant": "Al", "share": 25}, "added_cations_1e14_per_cm2": {"Al": 1.81, "Th": 5.44}, "method": "Learned potentials made this structure. NEP89 quenched the two films, and PET-MAD relaxed them, and then, with every mass set to 25 u, melted the middle of the stack at 5000 K, held it at 3200 K for 4.5 ps, cooled it to 1400 K in 9 ps and then to 100 K, and relaxed it. r²SCAN at 500 eV (PAW, Γ point, dipole correction) then relaxed it for up to 12 steps, towards 0.12 eV/Å. Atoms tagged 0 stayed where the potentials put them, and those tagged 2 moved as one body. The undoped stacks' and crystalline oxides' values were calculated beforehand in the DFT code, with the same PAW files. A threshold shift is the vacuum step of a blank, which is the same stack with a layer of HfO₂, less this stack's.", "check_against_measurements": "This method missed its check: for six elements, differences between mean shifts were 0.32 V off, where 0.25 was allowed and predicting no change gives 0.44. That supports a large change's direction, and not its size. The other quantities are unchecked. Measured with Al alone, in other stacks: +40 mV for each 10¹⁴/cm² (Suarez-Segovia et al., IEEE Electron Device Letters), and +0.12 V for 0.56 nm of its oxide (Zheng et al., IEEE Transactions on Electron Devices, 2022). No measured shift was compared for Th.", "limits": "There is no silicon channel, gate metal or fixed charge, and the layer was put at the interface by hand. The potentials have no explicit long-range electrostatics. PET-MAD's energies favour large dipoles more than r²SCAN's do, so it probably exaggerates differences between layers. The slab's free faces can set its gap. The melt's height is fixed by an assumed volume for each oxide, which the added thickness mostly repeats.", "note": "This is one small glass. Its step scatters from glass to glass by 0.6 to 1.2 V, depending on the layer, so only the mean of many is a prediction. A state's shares are as the DFT code divides it among the atoms, and another division would give other shares.", "zero_of_the_shifts": "The blank only adds HfO₂ to HfO₂, which should shift nothing, yet its vacuum step lies 0.26 ± 0.05 V from that of the stack with no layer, for an unknown cause. So the zero of these shifts is unsure by about that much, and those from the blank were mostly more negative than the measured ones. This layer's mean shift is negative from the blank and positive from the stack with no layer, so the calculation doesn't show which way it moves a threshold.", "threshold_shift_of_all_cells_V": {"mean": -0.252, "standard_error": 0.064, "cells": 127, "mean_from_the_stack_with_no_layer": 0.019}, "r2SCAN": {"vacuum_step_hafnia_less_silica_eV": -0.583, "slab_gap_eV": 4.149, "highest_filled_state_shares": {"Si": 0.0, "O": 0.95, "Hf": 0.05, "Th": 0.0, "Al": 0.0}, "lowest_empty_state_shares": {"Si": 0.04, "O": 0.5, "Hf": 0.13, "Th": 0.33, "Al": 0.0}, "threshold_shift_V": -1.509, "largest_force_left_eV_per_angstrom": 0.103, "dopants": {"Al": {"effective_coordination_number": 3.92, "oxygen_bond_angstrom": 1.772, "share_of_its_oxygens_on_Si": 0.12, "share_of_its_oxygens_on_Hf": 0.75}, "Th": {"effective_coordination_number": 5.25, "oxygen_bond_angstrom": 2.307, "share_of_its_oxygens_on_Si": 0.46, "share_of_its_oxygens_on_Hf": 0.46}}, "Si_O_Si_bridges": 41, "oxygens_on_one_Si": 14, "O_O_bonds": 0}, "structure_from_the_learned_potentials": {"cell_angstrom": [10.5, 10.5, 29.0], "elements": "Si O Si Si Si O O O O Si O O Si O O O O O Si O O Si O O Si Si O Si O Si O O O O Si O O Si O Si O O O Si Si O Si Si Si O Si O O O Si O O O O O O O O Si O O O O O Si O O O Hf Hf Hf Hf Hf Hf O Hf O Hf O O O O O Hf Hf O O O O Hf O O O Hf O O O O O Hf O O O O Hf Hf Hf Hf O O O O O O O O Hf O Hf O O O Hf O O O O Hf O O O O Hf O Hf O O Hf O O Th O O O Th O O Th O Al O O O Th Th O O O O Th O Al", "tags": "11110110001110111110001100100110001001000111100100111100011001000011011112122121111121212221122221111212121121221211221111211221112211222222122211111111111111111111111", "positions_angstrom": [[0.394, 6.946, 11.242], [9.267, 10.071, 11.812], [7.352, 6.948, 12.008], [2.125, 6.917, 9.134], [8.864, 7.868, 6.19], [1.034, 0.477, 10.97], [1.186, 5.569, 9.053], [5.533, 2.681, 6.527], [7.373, 4.471, 5.887], [2.384, 2.802, 8.743], [6.206, 7.018, 15.664], [9.418, 4.09, 10.011], [5.258, 4.867, 11.558], [10.433, 10.126, 8.418], [4.034, 10.023, 10.383], [9.088, 1.217, 9.719], [9.815, 7.326, 10.045], [3.368, 1.812, 9.548], [8.321, 7.36, 9.34], [9.747, 3.645, 5.238], [7.304, 3.575, 8.331], [9.928, 2.061, 5.618], [5.888, 6.249, 12.123], [0.233, 7.549, 12.718], [4.35, 5.27, 8.647], [6.373, 3.944, 7.038], [1.851, 7.479, 10.65], [0.784, 9.171, 7.406], [3.167, 4.187, 8.528], [3.366, 5.096, 13.767], [0.562, 5.305, 11.47], [6.188, 0.344, 5.508], [8.029, 0.079, 7.354], [1.421, 7.861, 8.091], [0.502, 4.495, 10.064], [2.064, 2.247, 7.279], [4.922, 0.519, 7.861], [5.994, 1.867, 11.766], [10.311, 8.581, 6.269], [8.949, 4.845, 6.02], [3.718, 6.763, 8.726], [4.656, 5.193, 14.717], [8.399, 5.745, 12.142], [8.46, 4.55, 8.817], [4.582, 0.72, 9.453], [1.906, 10.106, 6.722], [2.13, 1.106, 6.146], [9.941, 0.841, 11.095], [5.07, 1.144, 6.361], [5.334, 5.141, 7.378], [7.655, 7.289, 15.018], [7.564, 7.826, 13.433], [5.879, 1.391, 10.221], [7.699, 5.879, 9.263], [7.746, 10.481, 5.748], [3.649, 1.097, 5.562], [9.071, 6.394, 5.515], [5.16, 4.96, 9.977], [6.22, 3.551, 11.804], [9.815, 1.931, 7.247], [0.899, 1.515, 5.147], [4.663, 1.396, 12.598], [9.45, 4.824, 7.577], [9.256, 0.728, 8.186], [8.181, 7.773, 7.675], [7.981, 8.925, 5.308], [3.841, 4.641, 12.255], [9.868, 2.116, 12.125], [8.751, 1.072, 5.031], [1.363, 7.44, 13.948], [7.454, 7.905, 10.66], [1.183, 3.074, 9.778], [0.024, 8.783, 18.105], [7.037, 9.256, 23.54], [6.236, 4.79, 15.805], [8.787, 6.672, 22.441], [5.284, 1.42, 22.439], [3.762, 5.278, 19.819], [5.284, 6.67, 22.442], [6.899, 0.28, 15.15], [7.026, 5.615, 19.682], [5.221, 1.044, 20.301], [8.445, 8.518, 17.968], [7.099, 1.959, 18.491], [1.783, 0.051, 23.91], [6.976, 9.842, 17.874], [0.04, 5.264, 21.962], [1.732, 6.205, 20.19], [0.036, 9.259, 23.541], [1.784, 6.67, 22.446], [0.032, 0.013, 21.957], [1.754, 1.156, 20.292], [4.176, 10.235, 15.693], [3.533, 0.008, 21.955], [0.036, 4.007, 23.543], [7.036, 2.533, 22.151], [1.783, 2.857, 23.966], [4.827, 9.098, 19.238], [10.103, 5.172, 16.032], [2.603, 8.477, 16.956], [8.846, 6.56, 20.301], [8.787, 8.108, 23.968], [7.285, 1.483, 12.651], [5.284, 0.049, 23.911], [0.068, 10.202, 19.791], [0.036, 7.789, 22.151], [6.758, 4.725, 17.742], [8.544, 4.147, 19.743], [8.783, 0.05, 23.915], [3.498, 10.392, 19.878], [8.786, 1.421, 22.44], [3.536, 9.256, 23.539], [1.869, 2.287, 18.418], [1.785, 8.11, 23.969], [5.324, 6.515, 20.382], [5.478, 4.08, 19.762], [7.037, 0.006, 21.955], [3.534, 7.783, 22.153], [8.66, 9.363, 19.794], [8.818, 1.265, 20.304], [1.617, 2.261, 16.394], [7.034, 0.278, 19.725], [0.035, 2.541, 22.148], [9.097, 2.573, 18.614], [9.302, 3.687, 16.994], [7.036, 7.783, 22.152], [8.782, 5.299, 23.912], [1.682, 7.509, 18.44], [10.497, 1.008, 18.253], [0.235, 5.995, 17.916], [5.285, 2.857, 23.965], [3.532, 5.256, 21.959], [10.331, 5.23, 19.862], [3.115, 3.709, 18.795], [7.033, 5.257, 21.957], [3.534, 2.534, 22.152], [5.283, 5.298, 23.915], [3.534, 4.005, 23.542], [8.787, 2.858, 23.968], [1.782, 1.422, 22.437], [0.402, 3.405, 19.3], [5.286, 8.108, 23.966], [7.036, 4.005, 23.54], [1.785, 5.3, 23.922], [8.523, 8.395, 15.788], [4.934, 8.412, 17.232], [5.199, 3.079, 16.65], [6.99, 3.422, 14.601], [1.858, 9.031, 19.833], [2.702, 10.474, 12.171], [3.589, 6.597, 18.284], [8.308, 5.768, 15.188], [8.591, 3.665, 12.982], [0.619, 6.793, 15.218], [5.883, 3.229, 18.289], [1.923, 8.979, 13.987], [7.103, 7.166, 18.3], [10.235, 0.363, 15.076], [5.235, 1.523, 14.994], [8.597, 10.218, 13.899], [2.46, 3.976, 14.385], [2.623, 6.517, 13.544], [10.369, 3.766, 14.536], [3.037, 0.638, 18.067], [1.742, 10.364, 15.989], [2.135, 1.266, 13.954], [1.359, 2.718, 14.699]]}, "structure_after_r2SCAN": {"cell_angstrom": [10.5, 10.5, 29.0], "elements": "Si O Si Si Si O O O O Si O O Si O O O O O Si O O Si O O Si Si O Si O Si O O O O Si O O Si O Si O O O Si Si O Si Si Si O Si O O O Si O O O O O O O O Si O O O O O Si O O O Hf Hf Hf Hf Hf Hf O Hf O Hf O O O O O Hf Hf O O O O Hf O O O Hf O O O O O Hf O O O O Hf Hf Hf Hf O O O O O O O O Hf O Hf O O O Hf O O O O Hf O O O O Hf O Hf O O Hf O O Th O O O Th O O Th O Al O O O Th Th O O O O Th O Al", "tags": "11110110001110111110001100100110001001000111100100111100011001000011011112122121111121212221122221111212121121221211221111211221112211222222122211111111111111111111111", "positions_angstrom": [[0.354, 7.014, 11.192], [9.154, 10.139, 11.767], [7.23, 7.112, 11.913], [2.129, 6.922, 9.134], [8.864, 7.868, 6.19], [0.922, 0.564, 10.9], [1.183, 5.582, 9.05], [5.533, 2.681, 6.527], [7.373, 4.471, 5.887], [2.384, 2.802, 8.743], [5.837, 7.236, 15.451], [9.4, 4.112, 10.019], [5.122, 5.056, 11.488], [10.433, 10.126, 8.418], [4.057, 10.048, 10.4], [9.024, 1.264, 9.682], [9.784, 7.377, 9.996], [3.298, 1.767, 9.559], [8.291, 7.389, 9.309], [9.747, 3.645, 5.238], [7.304, 3.575, 8.331], [9.928, 2.061, 5.618], [5.746, 6.457, 11.987], [0.17, 7.688, 12.625], [4.35, 5.27, 8.647], [6.373, 3.944, 7.038], [1.83, 7.51, 10.627], [0.784, 9.171, 7.406], [3.167, 4.187, 8.528], [3.207, 5.378, 13.503], [0.501, 5.377, 11.46], [6.188, 0.344, 5.508], [8.029, 0.079, 7.354], [1.421, 7.861, 8.091], [0.489, 4.528, 10.072], [2.064, 2.247, 7.279], [4.922, 0.519, 7.861], [5.859, 2.042, 11.71], [10.311, 8.581, 6.269], [8.949, 4.845, 6.02], [3.718, 6.763, 8.726], [4.584, 5.184, 14.304], [8.259, 5.902, 12.071], [8.452, 4.564, 8.815], [4.565, 0.732, 9.448], [1.906, 10.106, 6.722], [2.13, 1.106, 6.146], [9.84, 0.917, 11.087], [5.07, 1.144, 6.361], [5.334, 5.141, 7.378], [7.32, 7.525, 14.902], [7.349, 8.042, 13.307], [5.797, 1.553, 10.171], [7.695, 5.896, 9.245], [7.746, 10.481, 5.748], [3.649, 1.097, 5.562], [9.071, 6.394, 5.515], [5.238, 4.956, 9.91], [5.99, 3.713, 11.887], [9.815, 1.931, 7.247], [0.899, 1.515, 5.147], [4.533, 1.561, 12.526], [9.45, 4.824, 7.577], [9.256, 0.728, 8.186], [8.181, 7.773, 7.675], [7.981, 8.925, 5.308], [3.586, 4.999, 11.937], [9.762, 2.2, 12.104], [8.751, 1.072, 5.031], [1.272, 7.712, 13.87], [7.38, 8.015, 10.535], [1.183, 3.115, 9.777], [-0.384, 9.263, 17.952], [6.569, 9.799, 23.293], [6.023, 4.984, 15.641], [8.319, 7.215, 22.194], [4.817, 1.963, 22.192], [3.299, 5.75, 19.607], [4.817, 7.212, 22.195], [6.538, 0.283, 14.866], [6.543, 6.022, 19.482], [4.758, 1.631, 20.057], [8.081, 8.766, 17.958], [6.638, 2.331, 18.257], [1.316, 0.594, 23.663], [6.704, 10.146, 17.634], [-0.428, 5.806, 21.715], [1.276, 6.705, 19.969], [-0.432, 9.802, 23.294], [1.317, 7.213, 22.199], [-0.436, 0.555, 21.71], [1.326, 1.676, 20.064], [3.908, 10.584, 15.653], [3.066, 0.55, 21.708], [-0.432, 4.549, 23.296], [6.569, 3.076, 21.904], [1.315, 3.4, 23.719], [4.608, 9.754, 19.056], [9.81, 5.523, 15.856], [2.249, 8.933, 16.819], [8.374, 7.103, 19.958], [8.319, 8.65, 23.721], [7.188, 1.655, 12.516], [4.817, 0.592, 23.664], [-0.381, 10.713, 19.577], [-0.431, 8.332, 21.904], [6.365, 5.039, 17.605], [8.108, 4.605, 19.614], [8.316, 0.592, 23.668], [3.082, 10.896, 19.652], [8.319, 1.964, 22.194], [3.068, 9.799, 23.292], [1.414, 2.8, 18.209], [1.318, 8.653, 23.722], [4.856, 6.999, 20.144], [5.001, 4.528, 19.598], [6.57, 0.549, 21.708], [3.067, 8.325, 21.906], [8.228, 9.819, 19.655], [8.354, 1.716, 20.077], [1.256, 2.757, 16.189], [6.513, 0.644, 19.463], [-0.433, 3.083, 21.901], [8.621, 3.027, 18.461], [8.92, 4.118, 16.827], [6.569, 8.326, 21.905], [8.315, 5.841, 23.666], [1.252, 7.996, 18.246], [10.062, 1.518, 18.057], [-0.246, 6.502, 17.716], [4.818, 3.4, 23.718], [3.064, 5.798, 21.712], [9.872, 5.715, 19.635], [2.693, 4.204, 18.526], [6.565, 5.8, 21.71], [3.067, 3.076, 21.905], [4.816, 5.841, 23.668], [3.066, 4.548, 23.296], [8.319, 3.4, 23.721], [1.315, 1.965, 22.19], [-0.043, 3.91, 19.094], [4.818, 8.651, 23.719], [6.568, 4.547, 23.294], [1.318, 5.842, 23.675], [8.207, 8.56, 15.741], [4.634, 8.744, 17.089], [4.818, 3.419, 16.482], [6.877, 3.514, 14.61], [1.472, 9.534, 19.624], [2.609, 10.679, 12.117], [3.176, 7.06, 18.09], [7.995, 6.015, 15.012], [8.425, 3.787, 12.891], [0.51, 7.05, 15.114], [5.383, 3.593, 18.164], [1.712, 9.285, 13.896], [6.529, 7.542, 18.079], [9.955, 0.668, 14.993], [5.072, 1.776, 14.918], [8.387, 10.378, 13.823], [2.156, 4.364, 14.043], [2.641, 6.902, 13.513], [10.107, 4.087, 14.376], [2.595, 1.15, 17.869], [1.469, 10.813, 15.859], [1.94, 1.602, 13.826], [1.131, 3.094, 14.473]]}, "run_times": ["melt and quench of 2 cells with the learned potential PET-MAD, 64 runs (167 atoms): 3,600 to 5,682 s each on 4 vCPUs (AMD EPYC).", "r²SCAN relaxation, 127 runs (167 atoms): 162 to 1,112 s each on 16 vCPUs (AMD EPYC, Intel Xeon).", "HSE06 single point, 4 runs (167 atoms): 688 to 862 s each on 16 vCPUs (AMD EPYC, Intel Xeon)."]}